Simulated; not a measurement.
{"formula": "AgBr", "space_group": "Fm-3m", "property": "the thermal expansion, the Grüneisen parameter, and the volume and bulk modulus when warm", "method": {"name": "quasi-harmonic phonons, starting from the crystal as relaxed in r²SCAN", "program": "The DFT code; the learned potential PET-OMAD; the learned potential PET-MAD; the learned potential PET-OMat", "settings": {"functional": "PBEsol", "axes": false}, "run_in": "PBEsol", "in_general": "Phonons at a few wavevectors are calculated with the crystal pulled and pushed, after relaxing it in the chosen functional. Grüneisen's relation gives the expansion, at the volume of 0 K. Further anharmonicity and magnetic disorder are left out. For 50 simple crystals at 300 K, PBEsol and r²SCAN were typically 5–10% off measurement, and one time in ten a quarter off (Adachi, 2009; Corruccini and Gniewek, 1961; others). The DFT code gives the forces and stresses. Our own scripts take the compliance and the phonons by finite differences, and sum over the modes. Learned potentials, on structures that they relaxed, usually guide the choice of wavevectors and swelling.", "caveats": ["Here the full approximation takes each frequency as a straight line in the strain. In our test on seven cubic crystals, a fifth to a third of its rise over the first-order value came from that simplification."]}, "caution": "Some of these results are doubtful; see the notes after them.", "structure": {"cell": {"a": 5.785}, "sites": [["Ag", "4a", 0, 0, 0], ["Br", "4b", 0.5, 0.5, 0.5]], "relaxed_in": "r²SCAN", "starting_structure": "a measured one from the Crystallography Open Database"}, "values": {"mean_linear_thermal_expansion_at_300_K_by_PBEsol_in_10⁻⁶/K": null, "mean_linear_thermal_expansion_from_300_to_1000_K_by_PBEsol_in_10⁻⁶/K": null, "mean_Grüneisen_parameter_at_300_K_by_PBEsol": null, "thermal_pressure_coefficient_at_300_K_by_PBEsol_in_MPa/K": null, "Reuss_bulk_modulus_at_300_K_by_PBEsol_in_GPa": null, "heat_capacity_at_constant_pressure_at_300_K_by_PBEsol_in_J/(K·mol_of_atoms)": null, "volume_at_300_K_with_vibrations_by_PBEsol_in_Å³_per_atom": null, "mean_linear_thermal_expansion_at_300_K_in_the_full_quasi-harmonic_approximation_by_PBEsol_in_10⁻⁶/K": null, "share_of_the_positive_part_of_the_expansion_at_300_K_that_modes_with_a_negative_Grüneisen_parameter_cancel_by_PBEsol_in_%": null}, "notes_on_the_results": {"notes": ["Thermal expansion, quasi-harmonic to first order, in the DFT code with PBEsol, after relaxing the crystal again in that method, to 22.84 Å³ per atom. The expansion isn't settled, since some modes change so steeply with strain that the approximation fails by 300 K, as it does near a soft mode or in a very anharmonic crystal. The mode most at fault lies at 40 cm⁻¹, with 97% of its kinetic energy on Br, and has a Grüneisen parameter of 10.0. Taken at face value it gives a mean linear coefficient of 30.1 × 10⁻⁶/K. The numbers that follow may be far off, and aren't counted as results. The phonons are frozen waves at 5 special wavevectors, in supercells of up to 8 atoms, with the crystal pulled and pushed by up to 0.8%. The wavevectors were chosen by the learned potentials PET-OMAD and PET-OMat, which give 30.9 and 51.8 × 10⁻⁶/K for the mean coefficient, on structures that the potentials relaxed and DFT didn't.", "At 300 K the mean linear coefficient is 30.1 × 10⁻⁶/K. The mean coefficient is 26.9 at 100 K, 29.6 at 200 K, 30.3 at 400 K and 30.4 at 500 K. By 700 K its mean length has changed by over 1.7%, beyond which this first-order theory isn't trusted. At face value, and if the crystal stays solid, it gives 30.4 at 700 K, 30.5 at 1000 K, 30.5 at 1300 K and an average of 30.4 from 300 to 1000 K, which isn't counted as a result. The modes and the stiffness are kept as at 0 K, so a real crystal's coefficient usually rises further when hot.", "At 300 K the coefficient is the mean Grüneisen parameter, 2.59, times the heat capacity, 1.78 J/(K cm³), over three times the bulk modulus, 51.1 GPa by Reuss's bound, all at the volume that zero-point motion gives at 0 K. The first two multiply to the thermal pressure coefficient, by which the pressure rises at fixed volume: 4.61 MPa/K. The full quasi-harmonic approximation, which lets the crystal soften as it swells, gives 50.6 × 10⁻⁶/K, which differs by over 15%, and so isn't counted as a result. In our test on alkali halides it was, in PBEsol, 30 to 60% above measurement, and in r²SCAN 10 to 25%, while the first-order value was within 10% in both. Here the full approximation takes each frequency as a straight line in the strain. In our test on seven cubic crystals, a fifth to a third of its rise over the first-order value came from that simplification.", "The lowest third of the modes, at 39 cm⁻¹ on average and with 62% of their kinetic energy on Ag, have a Grüneisen parameter of 1.99, and add 7.8 × 10⁻⁶/K to the mean coefficient. For the middle third (78 cm⁻¹, 67% on Ag) those are 2.86 and 11.1, and for the highest (114 cm⁻¹, 79% on Br) 2.93 and 11.2. Each parameter may be off by 0.4 or more. Modes with a negative Grüneisen parameter cancel 6% of what the rest adds.", "Zero-point motion changes the static crystal's volume by +0.54%, and warming to 300 K by a further +2.27%, which makes 23.49 Å³ per atom. That takes the bulk modulus from the static crystal's 52.4 GPa to 45.7. The heat capacity at 300 K is 24.6 J/(K·mol of atoms) at constant volume, and 26.3 at constant pressure.", "The calculated modes' frequencies follow, in cm⁻¹ at the volume of 0 K, with each one's Grüneisen parameter under an even pressure in brackets. At q = (1/4, 1/4, 1/4), which stands for 12.5% of the zone: 2 × 32 (5.05), 68 (1.83), 2 × 76 (4.58), 129 (1.94). At q = (1/2, 0, 0), which stands for 12.5% of the zone: 2 × 23 (−2.01), 79 (2.96), 2 × 98 (3.81), 109 (1.85). At q = (3/4, 1/4, 1/4), which stands for 37.5% of the zone: 39 (1.35), 54 (1.92), 66 (0.78), 90 (4.14), 101 (3.73), 128 (2.41). At q = (1/2, 1/2, 0), which stands for 25.0% of the zone: 34 (−1.13), 40 (9.92), 66 (3.49), 87 (2.32), 111 (3.40), 119 (1.97). At W, which stands for 12.5% of the zone: 2 × 40 (−0.81), 75 (2.69), 94 (2.78), 2 × 122 (3.11). Here q is in the reciprocal axes of the conventional cell.", "In DFT the crystal is stable at the wavevectors that were calculated, near the volume that zero-point motion gives it, and hasn't been tested elsewhere. It is stable throughout the zone in the learned potentials PET-OMAD, PET-MAD and PET-OMat, on structures that the potentials relaxed and DFT didn't. Left out are defects, melting and other changes of phase, and any anharmonicity beyond the modes' shift with strain."], "on_the_method": {"caveats": ["The full quasi-harmonic approximation, which lets the crystal soften as it swells and here, as a simplification, takes each frequency as a straight line in the strain, gives 50.6 × 10⁻⁶/K, which differs by over 15%, and so isn't counted as a result. In our test on alkali halides it was, in PBEsol, 30 to 60% above measurement, and in r²SCAN 10 to 25%, while the first-order value was within 10% in both."]}}, "run_times": {"this_calculation": ["PBEsol single point, 21 runs: from 1 s (2 atoms, 6×6×6 k-mesh) to 50 s (8 atoms, 336 k-points) on 4 vCPUs (Intel Xeon), summing to 7.7 min.", "PBEsol relaxation (2 atoms, 7×7×7 k-mesh, 5 steps): 2 s on 4 vCPUs (Intel Xeon).", "The learned potential PET-OMAD, relaxation, and quasi-harmonic phonons in supercells (2-atom unit cell): 17 s on 4 vCPUs (AMD EPYC).", "The learned potential PET-MAD, relaxation, and quasi-harmonic phonons in supercells (2-atom unit cell): 27 s on 4 vCPUs (AMD EPYC).", "The learned potential PET-OMat, relaxation, and quasi-harmonic phonons in supercells (2-atom unit cell): 26 s on 4 vCPUs (AMD EPYC).", "Together these used 36 vCPU-minutes."]}}